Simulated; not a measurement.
{"formula": "CaF2", "space_group": "Pnma", "property": "point defect", "of": {"defect": "Na on Ca's site"}, "method": {"name": "r²SCAN supercell at one k-point, searched from several starting structures in PBEsol, corrected for its size, and set against HSE06's band edges", "program": "VASP 6.6.1, with our DFT code for the band edges and the permittivity, and pydefect 0.10.1 for the correction", "known_error": "Twenty-four acceptors' levels were 0.26 eV from measured ones on average, and mostly too deep, and localised holes were up to 0.8 eV too deep; formation energies were 0.5 eV off for Schottky and Frenkel pairs, nearly all in halides, and a like calculation of neutral oxygen vacancies was 0.8 eV off."}, "notes": ["Charges from +3 to −1 were calculated, in a supercell of 72 atoms whose images lie 9.8 Å apart. There, at one mean-value k-point, away from Γ, VASP relaxed 16 defect structures with PBEsol, and then, with r²SCAN, the best at each charge that the defect held. A relaxation stops, often at its first step in the second functional, once it is predicted to gain under 4 meV more in the first or 8 meV in the second, and that gain is counted. One that runs out of steps may have up to 50 meV left. The size correction (after Kumagai and Oba) uses a static permittivity of 10.0 to 11.6 by axis.", "The remaining notes are on the crystal's structure and ground state.", "A real form can lie above another if it is made at high pressure or temperature. DFT can also misrank two forms, as r²SCAN puts rutile above anatase, and hcp Co above bcc.", "The gap of a halide in r²SCAN is typically 25 to 35% too narrow, by our tests."], "caution": "Some of these results are doubtful; see the notes after them.", "values": {"host_band_gap_eV": 10.02, "stable_charges": [0, -1], "further_charges_may_be_stable": true, "transition_levels": [{"charges": "0/-1", "above_valence_band_eV": 2.53, "below_conduction_band_eV": 7.49, "kind": "hole localised at the defect"}], "formation_energy_with_fermi_level_at_valence_band_top_eV": {"0": 0.39, "-1": 2.92}, "formation_energy_with_fermi_level_in_mid_gap_eV": -2.09, "growth_for_these_energies": {"favours_the_defect": "most", "chemical_potentials_from_elements_at_0_K_eV": {"Na": -4.81, "Ca": -10.45}, "in_equilibrium_with": ["F₂ gas at 1000 K and 1 bar", "solid NaF from the Materials Project"]}, "unpaired_electrons": {"0": 1, "-1": 0}, "capture_of_a_carrier": {"charge_before": 0, "captures": "electron", "zero_phonon_line_eV": 7.49, "relaxation_energy_eV": 2.83, "mean_phonon_energy_meV": 52, "huang_rhys_factor": 54.3, "classical_barrier_to_nonradiative_capture_eV": 1.92, "emission_peak_if_radiative_eV": 4.66, "emission_width_at_300_K_eV": 1.03}}, "structure": {"cell": {"a": 5.927, "b": 3.563, "c": 6.972}, "sites": [["Ca", "4c", 0.2492, 0.25, 0.111], ["F", "4c", 0.3573, 0.25, 0.426], ["F", "4c", 0.479, 0.25, 0.8355]], "relaxed_in": "r²SCAN", "starting_structure": "a calculated one from the Materials Project"}, "ground_state": {"method": "r²SCAN", "program": "our DFT code", "energy_above_hull_meV_per_atom": 35, "magnetic_order": "none"}, "notes_on_the_results": {"notes": ["Aligned by the mean electrostatic potential, HSE06's valence-band top lies 1.04 eV below r²SCAN's, and its conduction-band bottom 0.25 eV above r²SCAN's, whose gap is 8.73 eV with the supercell's settings. Unless it is said below, a deep level stays put while those edges move, so its depth changes by that edge's shift.", "At the level (0/−1) the hole is localised on a pair of F that were 2.80 Å apart. Its energy is taken from the orbital that it empties, in the distorted cell with that orbital filled, since r²SCAN would spread it out, and moves with the valence-band top from r²SCAN to HSE06. It isn't known whether the defect can turn positive, since no starting structure put a second hole into the first one's distortion.", "At a charge of −1, it has 9 F at 2.27 to 2.90 Å, where Ca had 9 F at 2.29 to 2.73 Å. At a charge of 0 the defect has the localised hole. It is shared by two F, which close from 2.80 to 1.98 Å and hold 56% and 41% of its orbital.", "At a charge of 0 the defect can capture an electron from the conduction-band bottom, which frees 7.49 eV. The atoms then move, by 4.7 amu^½ Å in mass-weighted distance, and give 2.83 eV to phonons, so the emission peaks at 4.66 eV. Of that relaxation, 0.68 eV is the correction for the cell's size, mostly for the ions' polarisation beyond it. The motion and its forces are only those within the cell. By the forces that set off that motion, the phonons' mean energy is 52 meV, and so the Huang–Rhys factor is 54. That makes the band 0.90 eV wide at half its height in the cold, and 1.03 eV at 300 K. The two states' parabolas cross 1.9 eV up, which is the classical barrier to capture without light. Any error in HSE06's gap passes into these energies. Stiff modes rule the phonons' mean energy, so the Huang–Rhys factor is a lower bound. The electron is taken from its band's edge, though by this method it first traps itself in this crystal, by 0.62 eV, which would lower the zero-phonon line by as much. In our tests in GaN, this method's emission peaks were 0.15 to 0.9 eV too low.", "By this method a hole also traps itself in the perfect crystal, by 1.85 eV, so no more than the rest of its depth binds it to the defect.", "With the Fermi level at the valence-band top, the formation energy is 1.61 eV at a charge of +1. By these runs that charge is never stable, and in a larger cell the defect may not keep it.", "F₂ is taken as no richer than at 1000 K and 1 bar, and all else is at 0 K. With the Fermi level less than 7.10 eV below the conduction-band bottom its energy is below zero, so it would form until it had pushed the Fermi level back.", "Only the nearest neighbours are listed, so longer bonds may be left out. HSE06 often makes so wide a gap too narrow, by a few tenths of an eV or, in the widest, by over 2 eV, so levels may lie further from one edge or both than is given, and one just inside the true gap may be missed. The edges' error also passes into the formation energies of charged states, and of those with a shallow or localised carrier.", "The remaining notes are on the crystal's structure and ground state.", "The crystal lies 35 meV per atom above another structure of this formula, a measured one (COD 2300449) in space group Fm-3m."]}, "run_times": {"this_property": ["Our DFT code, r²SCAN single point (12 atoms, 60 k-points): 6 s on 4 vCPUs (AMD EPYC).", "Our DFT code, HSE06 single point (12 atoms, 32 k-points): 14 s on 16 vCPUs (AMD EPYC).", "Our DFT code, r²SCAN single point with band energies (12 atoms, 160 k-points, bands at 4 k-points): 9 s on 4 vCPUs (AMD EPYC).", "Our DFT code, r²SCAN DFPT Γ-point phonons, permittivity and Born charges with their ground state (12 atoms, 60 k-points, further k-points of its own for the field's response): 15 s on 16 vCPUs (AMD EPYC).", "pydefect, finite-size charge corrections, 26 runs: 2 to 3 s each on 4 vCPUs (AMD EPYC), summing to 63 s.", "Its runs, timed or not, include those on the perfect crystal, and any on an element, but not those behind its hull of competing phases."]}}